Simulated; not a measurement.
{"title": "The residual resistivity of W (bcc) with Sb on sites of W, 12.0 for each 100 of all its sites", "composition, at.%": {"W": 88.0, "Sb": 12.0}, "the perfect crystal": "W (bcc), Im-3m (229)", "series": ["The residual resistivity of W (bcc) with Sb on sites of W", "The residual resistivity of W (bcc) with defects, about 12 for each 100 of all the crystal's sites", "The residual resistivity of metals with Sb on sites of the host, about 12 for each 100 of all the crystal's sites"], "method": "The Kubo–Greenwood formula, summed by our own script on the levels and velocities of plane-wave PAW DFT in VASP 6.6.1, in r²SCAN, PBEsol and LDA, all on structures that PBEsol relaxed at 400 eV on 2×2×2 k-points. Each method has one self-consistent run on each cell, on 8 other inequivalent k-points, at 400 eV, with a Gaussian smearing of 0.1 eV and the PBE PAW datasets Sb and W. The runs have no spin, and no moments were tried. A periodic cell conducts perfectly by itself, so each one's conductivity, as a mean over directions, was summed with an added scattering rate η of 0.1 to 0.5 eV (a Lorentzian's half width), and fitted to 1/(ρ + aη) + cη. The result is the cells' mean ρ, and the extrapolation is our own. The atoms are at rest, so it leaves out phonons, as well as grain boundaries, surfaces, spin–orbit coupling and localisation beyond the cell.", "structures found by": "Three supercells of different shapes each had 200 W sites. In each, 24 random W atoms were replaced by Sb. Each cell was shaken and relaxed on the learned potential PET-MAD, and PBEsol then relaxed its atoms and its cell. The disorder is frozen in, and wasn't annealed. We didn't calculate whether the crystal would hold so much, or would hold it in this form, so a real film may instead have other defects, clusters or a second phase.", "our tests": "We compared about 680 of our results with about 3 defects for each 100 sites, in PBEsol, with the dilute limit by another method and program, which they needn't match exactly. In hosts with ample carriers, about 530 defects with no spin gave a median of 0.99 times that limit, with four fifths between 0.78 and 1.22 times, and all between 0.3 and 2.5. Another 70 weak scatterers, whose limit is under 5 µΩ·cm, gave 0.8 to 2.3 times, and 34 that were run with spin 0.2 to 1.9. In semimetals and other hosts with few carriers, 46 gave 0.1 to 3.3 times. That leaves out the cases that we call unresolved and ten whose guests lay in another place, and no larger amount was compared. The functionals share these errors, so their spread is no bound on them.", "lab check": "This method narrowly passed its lab check on crystals. r²SCAN (or PBEsol, for three with moments) was off by a factor of 1.32 on average, where our limit for passing is 1.35, against the measured residual resistivities of 21 crystals with 2 to 26% of vacancies or solutes. It gave 0.6 to 1.3 times the measured value, but 3.5 times for one nitride whose perfect crystal is unstable. It put in the right order all ten pairs that differ only in amount, and whose measured values differ by over 20%. None had interstitials or exchanged atoms, and none was of NiAl, TiN, Ru, Mo, Rh or Ir.", "doubts": ["Spin–orbit coupling, which these values lack, raised the resistivity of a lone defect of their sort by 51% in our other runs."], "results": {"r²SCAN": {"the residual resistivity, in µΩ·cm": 118, "the same from each cell alone, µΩ·cm": [126, 118, 110], "the same from η of 0.2 to 0.6 eV, µΩ·cm": 120, "the same for the perfect crystal, which should give zero, µΩ·cm": 0.1, "states at the Fermi level, per eV and atom": 0.43, "the perfect crystal's states there": 0.4}, "PBEsol": {"the residual resistivity, in µΩ·cm": 113, "the same from each cell alone, µΩ·cm": [118, 110, 110], "the same from η of 0.2 to 0.6 eV, µΩ·cm": 114, "the same for the perfect crystal, which should give zero, µΩ·cm": 0.1, "states at the Fermi level, per eV and atom": 0.47, "the perfect crystal's states there": 0.44}, "LDA": {"the residual resistivity, in µΩ·cm": 112, "the same from each cell alone, µΩ·cm": [117, 109, 109], "the same from η of 0.2 to 0.6 eV, µΩ·cm": 113, "the same for the perfect crystal, which should give zero, µΩ·cm": 0.1, "states at the Fermi level, per eV and atom": 0.47, "the perfect crystal's states there": 0.45}}, "the methods' range, as % of their mean": 5, "the resistivity over the number of defects for each 100 of all the sites, µΩ·cm": {"r²SCAN": 9.8, "PBEsol": 9.4, "LDA": 9.3}, "each element's rough share of the states at the Fermi level within the atoms' spheres, in r²SCAN, %": {"W": 96, "Sb": 4}, "the relaxed cells, in PBEsol": {"density, g/cm³": 18.3, "the perfect crystal's density, g/cm³": 19.7, "swelling over the perfect crystal with as many sites, % by volume (unsure by 0.5 points or more)": 3.2, "the largest principal strain of any cell against the perfect crystal, at equal volumes, % (unsure by up to 2 points)": 0.2, "rms move of the atoms from their sites, Å": 0.08, "shortest and typical distance from an atom of the first element to the nearest of the second, Å": {"Sb–Sb": [2.87, 3.11], "Sb–W": [2.67, 2.73], "W–W": [2.58, 2.68]}}, "the first cell": {"vectors, Å": [[-3.183, -6.342, -12.709], [3.19, -12.681, 6.352], [-14.285, -1.574, 4.751]], "atoms, Å": [["Sb", -1.65, -14.36, -8.01], ["Sb", -12.7, -12.66, -6.33], ["Sb", -12.71, -19.01, 0.04], ["Sb", -9.48, -15.86, -3.14], ["Sb", -14.22, -14.2, -1.6], ["Sb", -9.51, -9.48, -6.36], ["Sb", -1.68, -7.98, -7.99], ["Sb", -0.01, -12.68, -3.17], ["Sb", -6.32, -15.85, 3.16], ["Sb", -0.01, -12.67, 0.04], ["Sb", -14.26, -7.75, -1.62], ["Sb", -12.61, -9.61, -0.04], ["Sb", -3.19, -6.33, -3.25], ["Sb", -3.17, -12.69, 3.15], ["Sb", -12.78, -9.43, 3.14], ["Sb", -11.02, -11.16, 4.79], ["Sb", -3.21, -6.32, 0.03], ["Sb", -6.31, -12.73, 6.36], ["Sb", -9.57, -6.34, 3.12], ["Sb", -6.33, -6.32, 3.16], ["Sb", -1.59, -1.6, -1.58], ["Sb", -9.49, -12.68, 9.5], ["Sb", -6.32, -9.46, 6.31], ["Sb", -1.64, -7.95, 4.77], ["W", -9.49, -19.05, -3.17], ["W", -7.82, -17.48, -4.72], ["W", -6.38, -15.9, -6.31], ["W", -6.34, -19.03, -3.18], ["W", -4.72, -17.44, -4.75], ["W", -3.22, -15.92, -6.28], ["W", -1.6, -17.44, -4.75], ["W", -14.3, -14.27, -4.77], ["W", -14.32, -17.4, -1.58], ["W", -12.61, -15.85, -3.2], ["W", -11.11, -14.23, -4.72], ["W", -9.5, -12.67, -6.34], ["W", -7.87, -11.08, -7.94], ["W", -6.37, -9.5, -9.52], ["W", -4.79, -7.91, -11.11], ["W", -11.07, -17.44, -1.54], ["W", -7.86, -14.21, -4.75], ["W", -6.38, -12.64, -6.33], ["W", -4.78, -11.08, -7.93], ["W", -3.25, -9.54, -9.56], ["W", -7.86, -17.46, -1.55], ["W", -6.32, -15.85, -3.15], ["W", -4.77, -14.27, -4.76], ["W", -3.23, -12.64, -6.31], ["W", -1.63, -11.08, -7.98], ["W", -4.74, -17.43, -1.59], ["W", -3.2, -15.85, -3.16], ["W", -1.66, -14.3, -4.76], ["W", -0.05, -15.79, -3.14], ["W", -15.88, -9.5, -6.38], ["W", -14.24, -7.97, -7.94], ["W", -14.31, -11.08, -4.78], ["W", -12.71, -9.49, -6.35], ["W", -11.13, -7.87, -7.96], ["W", -12.63, -12.64, -3.22], ["W", -11.08, -11.06, -4.7], ["W", -7.9, -7.88, -7.98], ["W", -6.38, -6.32, -9.53], ["W", -12.62, -15.87, 0.0], ["W", -11.09, -14.23, -1.56], ["W", -9.47, -12.66, -3.17], ["W", -7.89, -11.1, -4.73], ["W", -6.37, -9.5, -6.35], ["W", -4.8, -7.93, -7.97], ["W", -3.29, -6.34, -9.51], ["W", -11.06, -17.39, 1.61], ["W", -9.48, -15.85, -0.01], ["W", -7.88, -14.22, -1.56], ["W", -6.33, -12.67, -3.18], ["W", -4.77, -11.09, -4.77], ["W", -3.26, -9.54, -6.34], ["W", -7.94, -17.46, 1.56], ["W", -6.32, -15.86, -0.02], ["W", -4.76, -14.27, -1.62], ["W", -3.21, -12.66, -3.16], ["W", -1.65, -11.06, -4.79], ["W", -3.18, -15.86, -0.02], ["W", -1.66, -14.31, -1.59], ["W", -0.01, -15.82, -0.02], ["W", -14.23, -7.91, -4.78], ["W", -12.68, -6.35, -6.37], ["W", -14.29, -11.17, -1.63], ["W", -12.64, -9.5, -3.21], ["W", -11.13, -7.88, -4.75], ["W", -9.53, -6.33, -6.36], ["W", -12.61, -12.63, -0.02], ["W", -11.02, -11.14, -1.63], ["W", -9.49, -9.49, -3.19], ["W", -7.9, -7.9, -4.73], ["W", -6.38, -6.33, -6.37], ["W", -4.8, -4.75, -7.95], ["W", -12.62, -15.88, 3.18], ["W", -11.08, -14.28, 1.57], ["W", -9.48, -12.68, -0.01], ["W", -7.9, -11.09, -1.6], ["W", -6.34, -9.51, -3.18], ["W", -4.8, -7.95, -4.82], ["W", -3.26, -6.29, -6.35], ["W", -9.49, -15.84, 3.15], ["W", -7.96, -14.24, 1.54], ["W", -6.34, -12.67, -0.03], ["W", -4.78, -11.11, -1.62], ["W", -3.19, -9.52, -3.19], ["W", -1.58, -7.95, -4.81], ["W", -4.77, -14.26, 1.48], ["W", -3.2, -12.67, -0.02], ["W", -1.65, -11.05, -1.62], ["W", -0.07, -9.54, -3.17], ["W", -1.57, -14.33, 1.59], ["W", 1.64, -14.28, 1.6], ["W", -15.92, -6.27, -3.24], ["W", -12.63, -6.26, -3.22], ["W", -11.03, -7.89, -1.63], ["W", -9.48, -6.34, -3.18], ["W", -7.91, -4.78, -4.81], ["W", -12.65, -12.66, 3.14], ["W", -10.99, -11.16, 1.57], ["W", -9.47, -9.52, -0.05], ["W", -7.92, -7.93, -1.6], ["W", -6.35, -6.33, -3.19], ["W", -4.81, -4.73, -4.83], ["W", -11.08, -14.29, 4.73], ["W", -9.43, -12.71, 3.14], ["W", -7.91, -11.11, 1.55], ["W", -6.34, -9.51, -0.03], ["W", -4.81, -7.98, -1.61], ["W", -1.61, -4.64, -4.8], ["W", -9.49, -15.84, 6.33], ["W", -7.98, -14.29, 4.74], ["W", -6.33, -12.67, 3.13], ["W", -4.79, -11.07, 1.51], ["W", -3.19, -9.52, -0.03], ["W", -1.56, -7.94, -1.6], ["W", -4.68, -14.32, 4.8], ["W", -1.61, -11.04, 1.58], ["W", -0.07, -9.52, 0.02], ["W", -1.54, -14.27, 4.81], ["W", -0.01, -12.69, 3.17], ["W", -12.66, -12.67, 6.4], ["W", -14.29, -4.71, -1.61], ["W", -14.36, -7.86, 1.56], ["W", -12.66, -6.25, 0.02], ["W", -11.12, -4.77, -1.58], ["W", -11.13, -7.93, 1.51], ["W", -9.49, -6.33, -0.01], ["W", -7.91, -4.8, -1.58], ["W", -6.35, -3.18, -3.18], ["W", -9.46, -9.5, 3.12], ["W", -7.92, -7.99, 1.5], ["W", -6.34, -6.34, -0.03], ["W", -4.81, -4.7, -1.62], ["W", -3.22, -3.19, -3.22], ["W", -11.11, -14.27, 7.87], ["W", -9.46, -12.72, 6.37], ["W", -7.95, -11.12, 4.69], ["W", -6.35, -9.53, 3.14], ["W", -4.77, -7.98, 1.59], ["W", -1.53, -4.68, -1.57], ["W", -7.91, -14.35, 7.95], ["W", -4.75, -11.08, 4.72], ["W", -3.22, -9.54, 3.13], ["W", -1.57, -7.94, 1.59], ["W", -0.07, -6.31, 0.01], ["W", -3.15, -12.7, 6.38], ["W", -1.55, -11.08, 4.8], ["W", -0.04, -9.59, 3.12], ["W", -0.05, -12.68, 6.39], ["W", 1.58, -11.11, 4.79], ["W", -14.25, -4.76, 1.55], ["W", -12.71, -6.3, 3.17], ["W", -11.14, -4.71, 1.55], ["W", -9.51, -3.18, 0.0], ["W", -12.71, -9.47, 6.39], ["W", -11.17, -7.93, 4.79], ["W", -7.94, -4.71, 1.52], ["W", -6.35, -3.17, 0.0], ["W", -11.11, -11.09, 7.88], ["W", -9.47, -9.51, 6.37], ["W", -7.94, -7.96, 4.73], ["W", -4.77, -4.66, 1.59], ["W", -3.22, -3.18, 0.04], ["W", -7.92, -11.07, 7.9], ["W", -4.69, -7.9, 4.76], ["W", -3.2, -6.31, 3.15], ["W", -1.56, -4.72, 1.62], ["W", 0.0, -3.2, 0.04], ["W", -0.04, -6.31, 3.11], ["W", -12.7, -3.18, 3.17], ["W", -12.72, -6.32, 6.34], ["W", -11.18, -4.71, 4.75], ["W", -9.53, -3.17, 3.17], ["W", -7.89, -1.62, 1.63], ["W", -7.94, -4.67, 4.75], ["W", -6.34, -3.15, 3.18], ["W", -4.76, -1.57, 1.6], ["W", -3.22, -6.36, -12.68]]}, "run_times": ["relaxations with the learned potential PET-MAD, and not DFT, 4 runs (200 atoms): 15 to 24 s each on 4 vCPUs (AMD EPYC, Intel Xeon).", "PBEsol relaxation, in VASP, 4 runs (200 atoms): 775 to 2,887 s each on 32 vCPUs (AMD EPYC).", "r²SCAN single point with optical matrix elements, in VASP, 6 runs (200 atoms): 2,029 to 4,589 s each on 32 vCPUs (AMD EPYC, Intel Xeon).", "PBEsol single point with optical matrix elements, in VASP, 6 runs (200 atoms): 1,462 to 3,151 s each on 32 vCPUs (AMD EPYC, Intel Xeon).", "LDA single point with optical matrix elements, in VASP, 6 runs (200 atoms): 1,051 to 3,116 s each on 32 vCPUs (AMD EPYC, Intel Xeon)."]}